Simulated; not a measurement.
{"formula": "LiNbFeGe", "space_group": "F-43m", "property": "orbital make-up of the electronic states", "method": {"name": "r²SCAN, with Löwdin's projections of the states", "program": "our DFT code", "known_error": "In our tests on 61 crystals, our DFT code and VASP agreed within 0.05 eV on a centre and 1 point on a share nine times in ten, but another choice of orbitals often changes a share by 10 to 60% of itself, and typically moves a centre by 0.1 eV, or by 0.3 for an early metal's d and 0.7 for a metal's p."}, "notes": ["Our DFT code projects the states on free atoms' orbitals, made orthogonal by Löwdin's method, and our own script averages over energy, so counts and shares are approximate.", "A shell's centre is the mean energy of the middle 80% of its filled states, over all its element's atoms, and its marks are the means around their 10% and 90% points. Its count includes its share of the bonds, so a formally empty shell has one too.", "Energies are from the valence-band top, and states are counted down to −12 eV, or −17 for Nb 4d, Ge 4s and Ge 4p. A shell may have gaps between its marks, so its centre is a mean and needn't be a level. Weight in a distant band can pull a mark far out, and the centre too.", "The shares of the highest filled and the lowest empty state are means over any states that are degenerate with them. Those within 0.3 eV can differ, since a flatter band nearby can outweigh that state.", "The rest of the states lies in shells that aren't named, such as most elements' outer s, or in no orbital, as between the atoms. Most metals' empty p shells aren't projected on, so their neighbours' counts and shares take in part of that weight.", "The remaining notes are on the crystal's structure and ground state.", "r²SCAN puts the magnetic metals Cr, Fe and Co too low in energy beside many of their compounds, so one that has been made can seem unstable, most of all where that element is among its competing phases.", "In an intermetallic compound, boride, carbide or silicide of a transition metal, the gap in r²SCAN can be too wide as well as too narrow."], "structure": {"cell": {"a": 5.865}, "sites": [["Li", "4a", 0, 0, 0], ["Nb", "4c", 0.25, 0.25, 0.25], ["Fe", "4b", 0.5, 0.5, 0.5], ["Ge", "4d", 0.75, 0.75, 0.75]], "relaxed_in": "r²SCAN", "starting_structure": "a calculated one from the Open Quantum Materials Database"}, "values": {"filled_shells": {"Nb 4d": {"electrons_per_atom": 4.5, "centre_eV": -2.3, "lower_mark_eV": -5.4, "upper_mark_eV": -0.9}, "Fe 3d": {"electrons_per_atom": 7.0, "centre_eV": -1.43, "lower_mark_eV": -3.3, "upper_mark_eV": -0.5}, "Ge 4s": {"electrons_per_atom": 1.3, "centre_eV": -9.52, "lower_mark_eV": -10.2, "upper_mark_eV": -7.1}, "Ge 4p": {"electrons_per_atom": 3.3, "centre_eV": -3.54, "lower_mark_eV": -5.1, "upper_mark_eV": -1.2}}, "shares_within_0.3_eV_of_the_valence_band_top_percent": {"Fe 3d": 68, "Nb 4d": 17, "Ge 4p": 8, "the rest": 8}, "shares_within_0.3_eV_of_the_conduction_band_bottom_percent": {"Nb 4d": 90, "Fe 3d": 5, "Ge 4p": 3, "the rest": 2}, "shares_of_the_highest_filled_state_percent": {"Fe 3d": 70, "Nb 4d": 16, "Ge 4p": 7, "the rest": 8}, "shares_of_the_lowest_empty_state_percent": {"Nb 4d": 99, "the rest": 1}}, "ground_state": {"method": "r²SCAN", "program": "our DFT code", "energy_above_hull_meV_per_atom": 132, "magnetic_order": "none"}, "run_times": {"this_property": ["Our DFT code, r²SCAN single point with density of states (4 atoms, 8×8×8 k-mesh, 16×16×16 k-mesh for the density of states): 19 s on 4 vCPUs (Intel Xeon)."]}}